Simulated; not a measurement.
{"formula": "KBa2PaS5", "space_group": "Immm", "property": "band gap", "method": {"name": "HSE06, without phonons or spin–orbit coupling, but for the values that name the coupling", "program": "dft", "known_error": "In our three tests on gaps that end in an empty f level, HSE06 without spin–orbit coupling lay 0 to 1.1 eV above the measured optical gap."}, "notes": ["HSE06's band edges were sought on its k-mesh, at points where the ground state's bands lie at or near their edges, and where its own levels pointed to a narrower gap. So a place that symmetry doesn't fix is usually taken from those bands, and is only rough.", "The change that spin–orbit coupling makes to the gap is from HSE06 made self-consistent with it.", "Coordinates of k are in the reciprocal axes of the conventional cell.", "The remaining notes are on the crystal's structure and ground state.", "Few compounds of Pa have been made, so a missing competing phase is likelier than usual."], "structure": {"cell": {"a": 5.165, "b": 7.542, "c": 14.871}, "sites": [["K", "2a", 0, 0, 0], ["Ba", "4j", 0.5, 0, 0.2882], ["Pa", "2c", 0.5, 0.5, 0], ["S", "2d", 0.5, 0, 0.5], ["S", "8l", 0, 0.2352, 0.3692]], "relaxed_in": "r²SCAN+rVV10", "starting_structure": "a calculated one from the Alexandria database"}, "values": {"band_gap_eV": 2.47, "gap_type": "indirect", "valence_top_at": "zone-boundary point k = (0, 0, 1)", "conduction_bottom_at": "near k = (0.35, 0, 0.22)", "least_direct_gap_eV": 2.62, "least_direct_gap_at": "near k = (0.35, 0, 0.22)", "band_gap_with_spin_orbit_eV": 2.4, "least_direct_gap_with_spin_orbit_eV": 2.49}, "ground_state": {"method": "r²SCAN+rVV10", "program": "dft", "energy_above_hull_meV_per_atom": 60, "band_gap_eV": 1.75, "band_gap_with_spin_orbit_eV": 1.6, "magnetic_order": "none"}, "run_times": {"this_property": ["HSE06 single point with band energies, 3 runs (9 atoms): from 58 s (16 k-points, bands at 3 k-points) to 4.0 min (45 k-points, bands at 7 k-points) on 16 vCPUs (Intel Xeon), summing to 7.0 min.", "HSE06+SOC single point with band energies (9 atoms, 16 k-points, bands at 3 k-points): 3.6 min on 16 vCPUs (Intel Xeon).", "Together these used 2.8 vCPU-hours."]}}